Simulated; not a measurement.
{"formula": "Li2Ba2SbAs", "space_group": "P-6m2", "property": "point defect", "of": {"defect": "Ba on Li's site", "site": ["Li", "1a", 0, 0, 0]}, "method": {"name": "HSE06 supercell at one k-point, with the atoms held where r²SCAN+rVV10 left them after a search in PBEsol, and corrected for its size", "program": "VASP 6.6.1, with our DFT code for the band gap and the permittivities, and pydefect 0.10.1 for the correction"}, "notes": ["Charges from +1 to −3 were calculated, in a supercell of 48 atoms whose images lie 9.5 Å apart. There, at one mean-value k-point, away from Γ, VASP relaxed 20 defect structures with PBEsol, and then, with r²SCAN+rVV10, the best at each charge that the defect held. A relaxation stops, often at its first step in the second functional, once it is predicted to gain under 4 meV more in the first or 8 meV in the second, and that gain is counted. One that runs out of steps may have up to 50 meV left. The size correction (after Kumagai and Oba) uses a static permittivity of 17 to 29 by axis. Of two sites it is on the one that is lowest at a charge of +1, by 0.53 eV in PBEsol. Its other charges were started only there, and on another site its levels may differ.", "Only the nearest neighbours are listed, so longer bonds may be left out.", "The remaining notes are on the crystal's structure and ground state.", "Without spin–orbit coupling, a narrow gap in r²SCAN+rVV10 of a compound of Sb, Te, Hg or Tl can be too wide as well as too narrow.", "With spin–orbit coupling a gap in r²SCAN+rVV10 is usually too narrow, so it needn't be nearer the real one than the gap without."], "caution": "Some of these results are doubtful; see the notes after them.", "values": {"host_band_gap_eV": 1.34, "stable_charges": [1, 0], "further_charges_may_be_stable": true, "transition_levels": [{"charges": "+1/0", "above_valence_band_eV": null, "below_conduction_band_eV": null}]}, "structure": {"cell": {"a": 4.76, "c": 8.955}, "sites": [["Li", "1a", 0, 0, 0], ["Li", "1d", "1/3", "2/3", 0.5], ["Ba", "2i", "2/3", "1/3", 0.2402], ["Sb", "1b", 0, 0, 0.5], ["As", "1c", "1/3", "2/3", 0]], "relaxed_in": "r²SCAN+rVV10", "starting_structure": "a calculated one from the Open Quantum Materials Database"}, "ground_state": {"method": "r²SCAN+rVV10", "program": "our DFT code", "energy_above_hull_meV_per_atom": 14, "magnetic_order": "none"}, "notes_on_the_results": {"notes": ["VASP then ran HSE06 on three of the defect's structures and on the perfect cell, with the atoms held. Those are the states that were stable in r²SCAN or might become so, and the hybrid hasn't tested any other charge. The valence-band top is the perfect cell's highest level, moved by r²SCAN's step from its k-point to the true top, and the gap of 1.3 eV is HSE06's by our DFT code. These values leave out spin–orbit coupling, which narrows the ground state's gap by 0.16 eV.", "As the Fermi level rises through the gap, the defect's charge goes from +1 to 0. (+1/0) isn't settled: at a charge of 0, the search for a trapped electron found only one that has at most a quarter of its orbital on any one atom, and whose depth this method can't give. It isn't known whether the defect can turn negative.", "Counting from the valence-band top, the study from r²SCAN+rVV10's energies, in the same gap, has (+1/−1) unsettled at 1.30 eV. Not all of that study's levels are settled.", "At a charge of +1, it has 3 As at 3.04 Å, 3 Ba at 3.44 Å and 1 Sb at 3.58 Å, where Li had 3 As at 2.75 Å and 3 Ba at 3.49 Å, and lies 0.7 Å off the site.", "In r²SCAN another spin lay about as low at a charge of −1. The hybrid wasn't run with that spin, so such a charge may be more stable than it seems here."], "on_the_method": {"known_error": "This sort of defect wasn't checked systematically, but donors' levels deeper than 0.1 eV were 0.3 eV from measured ones on average, and anion vacancies' 0.5 eV."}}, "run_times": {"this_property": ["Our DFT code, r²SCAN single point, 2 runs (6 atoms): 8 s (75 k-points) and 16 s (320 k-points) on 4 vCPUs (Intel Xeon).", "Our DFT code, r²SCAN single point with band energies, 3 runs (6 atoms): from 9 s (75 k-points, bands at 18 k-points) to 17 s (75 k-points, bands at 56 k-points) on 4 vCPUs (Intel Xeon), summing to 39 s.", "Our DFT code, HSE06 single point with band energies (6 atoms, 108 k-points, bands at 1 k-point): 53 s on 16 vCPUs (Intel Xeon).", "Our DFT code, r²SCAN DFPT Γ-point phonons, permittivity and Born charges with their ground state (6 atoms, 196 k-points, further k-points of its own for the field's response): 49 s on 16 vCPUs (Intel Xeon).", "pydefect, finite-size charge corrections, 31 runs: 2 to 4 s each on 4 vCPUs, summing to 84 s.", "Its runs, timed or not, include those on the perfect crystal, and the semilocal search for the defect's structures."]}}